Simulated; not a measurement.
{"step": "SiCl2OH* → SiClOH* + Cl*", "face": "hexagonal MoSi₂(10-11)", "about": "Part of a network of reactions for the thermal atomic layer deposition of MoSi2 on itself. The slab was cut from the crystal at rev-vdW-DF2's lattice (a = 4.612, c = 6.600 Å), and is 6.8 Å thick, with its lowest 45% of atoms held and Si outermost. In rev-vdW-DF2 it had the lowest surface energy, by only 0.7%, of 24 endings of 6 low-index faces that aren't polar, each in its smallest cell, at chemical potentials midway between those of the film's equilibria with its two neighbouring solids. In rev-vdW-DF2's tests of this slab with Cl, CO and an adatom, a finer k-mesh than the energies' moved an energy of adsorption by up to 0.02 eV (1.5%), a wider cell (where the site was the same) by 0.02 eV (1.3%), and more held layers by 0.03 eV (2.0%), where the percentages are of those energies' mean size. The solid MoSi2 of a cycle's reactions is the usual form, against which this one's static energy is +0.028 eV an atom in rev-vdW-DF2. The film is taken to be this form of the crystal, though it may grow in another, or be amorphous.", "method": "Plane-wave PAW DFT in our DFT code. rev-vdW-DF2 made the structures and vibrations, from starts that learned potentials proposed, and r²SCAN+rVV10, optB88-vdW and RPBE are single points on those structures. optB88-vdW is close kin to rev-vdW-DF2, so their agreement shows little, and RPBE has no dispersion, so it binds large fragments too weakly. A star marks what is adsorbed. Each fragment is alone in its cell on a clean face, where a film that grows is crowded and rough. Energies are electronic, with no zero-point energy unless they say so. The slab is Mo18Si42, with its lowest 27 atoms held, in a cell of 1.07 nm² by 22.5 Å, with a dipole correction. Its k-mesh is 2×2 shifted for structures and 3×3 for energies, which are extrapolated from a Gaussian smearing of 0.2 eV. Each energy had a search for lower electronic states. rev-vdW-DF2's also tested for a magnet, and the other methods have spin only where it found one. Wavenumbers are with the slab held still, so by the reduced mass the stretch of a bond to one of its atoms is too low, by up to about half where that atom is much the lighter. Reactants and products are each at their lowest found, and apart, from runs that aren't among those timed here. Atoms count as bonded within 1.22 times the sum of their covalent radii plus 0.1 Å, and hollows of different stacking aren't told apart.", "search": "The learned potential PET-MAD began 18 scans and 40 guesses with the bonds half made, and refined the lowest, which it also tried at 24 other places. Another learned potential climbed from 32 copies of the lowest tops. DFT tried 3 of the lowest paths, and a lower one may exist. Moves between sites and conformers are taken to be faster than the step. One calculator jumped between all these structures, which is the likely cause of any warning on its trajectory's energy.", "known_errors": ["Against 15 barriers of small molecules on Ru, Rh, Ir and NiAl, derived from measurements (three are those of functionals that match molecular beams, one of them RPBE), the mean absolute error was 0.41 eV (46% of the mean size) in rev-vdW-DF2, 0.50 (55%) in r²SCAN+rVV10, 0.35 (39%) in optB88-vdW and 0.16 (18%) in RPBE. On average rev-vdW-DF2 put the 7 from the gas 0.56 eV (77%) too low, the 5 splittings on the surface 0.29 eV (31%) too low and the 3 recombinations 0.28 eV (22%) too high. In rev-vdW-DF2, 29 differences between them of over 0.2 eV (0.87 on average) were 58% off, and 86% had the right sign. So rev-vdW-DF2 missed our pass mark (0.2 eV and 25%, with differences under 50% off and 85% right in sign). RPBE met it. Trends between faces are barely tested. No measured case had a halogen, a precursor or a large ligand, or was on Mo or a silicide.", "A random 162 steps were searched again on PET-MAD alone, about three times as hard and from another seed. In rev-vdW-DF2 its top was over 0.1 eV lower (about 14% of a typical barrier) in 24, and that much higher in 11. Only 10 of the lower ones were converged saddles that lead to the products, and those were at most 0.5 eV lower.", "As a test of the program alone, VASP made r²SCAN+rVV10 single points on the same structures for 1099 steps of smaller fragments without spin. Its barriers differed from our DFT code's by a mean 0.004 eV (0.6% of their mean size), and by at most 0.03."], "outcome": "The top is a saddle that was converged on DFT's forces, with a negative curvature along its mode. DFT relaxations from its two sides gave the structures before and after it. Those could stop at 0.05 eV/Å, so either may be a shelf and no true minimum.", "top_above_the_reactants_eV": {"rev-vdW-DF2": 0.42, "r²SCAN+rVV10": 0.5, "optB88-vdW": 0.43, "RPBE": 0.47, "range": "0.08 eV, 18% of their mean size (0.08 eV without RPBE)"}, "reaction_energy_eV": {"rev-vdW-DF2": -0.38, "r²SCAN+rVV10": -0.44, "optB88-vdW": -0.3, "RPBE": -0.21, "range": "0.23 eV, 69% of their mean size (0.14 eV without RPBE)", "signs": "agree"}, "rates": {"about": "By transition-state theory, at kT/h over the highest in free energy of the top and the two sides, with no tunnelling, diffusion or count of equivalent paths. Where two fragments meet, a constant is per site, and is to be multiplied by both coverages. The adsorbate's atoms vibrate harmonically on a rigid slab, with imaginary modes and those under 50 cm⁻¹ raised to that, which understates the entropy of what is loosely bound.", "°C": [200, 300, 400], "forward": {"rev-vdW-DF2_zero_point_change_to_the_top_eV": -0.03, "rev-vdW-DF2_prefactor_over_the_top_at_300_°C_per_s": "7.2e+12", "log10_rate_constant_per_s": {"rev-vdW-DF2": [8.7, 9.5, 10.0], "r²SCAN+rVV10": [7.8, 8.7, 9.4], "optB88-vdW": [8.6, 9.4, 9.9], "RPBE": [8.2, 9.0, 9.6], "range": [0.9, 0.8, 0.6], "range_without_RPBE": [0.9, 0.8, 0.6]}}, "backward": {"rev-vdW-DF2_zero_point_change_to_the_top_eV": -0.03, "rev-vdW-DF2_prefactor_over_the_top_at_300_°C_per_s": "1.7e+13", "log10_rate_constant_per_s": {"rev-vdW-DF2": [5.0, 6.4, 7.5], "r²SCAN+rVV10": [3.4, 5.1, 6.4], "optB88-vdW": [5.7, 7.1, 8.0], "RPBE": [6.3, 7.5, 8.4], "range": [2.9, 2.4, 2.0], "range_without_RPBE": [2.3, 2.0, 1.6]}}}, "in_rev-vdW-DF2": {"apart": {"SiCl2OH*": "O to 1 Si; Si to 1 Mo and 1 Si", "Cl*": "Cl to 1 Mo and 1 Si", "SiClOH*": "O to 1 Si; Si to 2 Mo and 3 Si"}, "along_the_path": {"before": {"eV_against_the_top_on_the_structures_mesh": -0.42, "parting_Si3–Cl4_Å": 2.12, "bonded": "O to 1 Si; Si to 1 Mo and 1 Si"}, "top": {"eV_against_the_top_on_the_structures_mesh": 0.0, "parting_Si3–Cl4_Å": 2.8, "bonded": "O to 1 Si; Si to 1 Mo and 2 Si; Cl to 1 Si"}, "after": {"eV_against_the_top_on_the_structures_mesh": -0.15, "parting_Si3–Cl4_Å": 4.06, "bonded": "O to 1 Si; Si to 1 Mo and 2 Si; Cl to 1 Si"}}, "at_the_top": {"bonds_to_the_slab_Å": {"O1–Si(s)": [2.01], "Si3–Mo(s)": [2.37], "Si3–Si(s)": [2.79, 2.88], "Cl4–Si(s)": [2.29]}, "own_bonds_Å": {"O1–H2": 0.98, "O1–Si3": 1.77, "Si3–Cl5": 2.06}, "bader_charge_e": -0.79, "bader_charges_e": {"O1": -1.44, "H2": 0.59, "Si3": 1.47, "Cl4": -0.68, "Cl5": -0.73}, "work_function_eV": {"clean": 5.07, "with_it": 4.79}, "d_band_centre_of_the_bonded_atoms_when_clean_eV": -0.1, "largest_move_of_a_slab_atom_Å": 0.26, "wavenumbers_cm-1": "94i 64 68 98 131 166 191 204 239 307 365 556 614 889 3549", "structure_Å": "O1 0.00 0.00 1.40; H2 0.43 -0.58 2.06; Si3 -1.74 0.12 1.11; Cl4 -2.05 -2.63 1.60; Cl5 -2.40 0.54 3.02; Si(s) 0.49 -0.11 -0.55; Mo(s) -1.99 0.66 -1.18; Si(s) -4.27 -0.71 0.01; Si(s) -2.64 -3.36 -0.49"}}, "run_times": ["a search for a fragment's poses with the learned potential PET-MAD (65 atoms): 385 s on 16 vCPUs (Intel Xeon).", "a search for a step's saddles with the learned potential PET-MAD (65 atoms): 885 s on 16 vCPUs (Intel Xeon).", "rev-vdW-DF2 search for a saddle and its ends in our DFT code, with the learned potential PET-MAD choosing the steps, 2 runs (65 atoms): 420 to 456 s each on 16 vCPUs (Intel Xeon).", "rev-vdW-DF2 relaxation of a slab in our DFT code (60 atoms): 35 s on 16 vCPUs (Intel Xeon).", "rev-vdW-DF2 single point on a slab in our DFT code, with a search for lower electronic states, 3 runs (60 to 65 atoms): 17 to 202 s each on 16 vCPUs (AMD EPYC).", "r²SCAN+rVV10 single point on a slab in our DFT code, with a search for lower electronic states, 2 runs (60 to 65 atoms): 61 to 127 s each on 16 vCPUs (AMD EPYC, Intel Xeon).", "optB88-vdW single point on a slab in our DFT code, with a search for lower electronic states, 2 runs (60 to 65 atoms): 41 to 101 s each on 16 vCPUs (AMD EPYC, Intel Xeon).", "RPBE single point on a slab in our DFT code, with a search for lower electronic states, 2 runs (60 to 65 atoms): 34 to 54 s each on 16 vCPUs (Intel Xeon).", "searches for saddles and their ends with a learned potential, and not DFT (65 atoms): 26 s on one shared H100.", "rev-vdW-DF2 force constants of an adsorbate by finite differences in our DFT code (65 atoms): 357 s on 16 vCPUs (Intel Xeon)."]}